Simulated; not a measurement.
{"formula": "Na2CrPuSe4", "space_group": "P2/m", "property": "relaxed structure and formation energy", "method": {"name": "r²SCAN", "program": "dft", "known_error": "On compounds of Pa to Cm in our tests, with or without rVV10, it missed over 50 measured formation enthalpies by 0.07 to 0.08 eV per atom and 147 volumes by 2.2% on average."}, "notes": ["A learned potential took the relaxation's first steps, and DFT finished it. No distortion of lower symmetry was looked for, except any that an order of spins or orbitals brings, so the crystal may be unstable against one.", "The values with spin–orbit coupling rest on a further run, with no atom moved and the spins started along c. All the others leave it out. With Pa to Cm we haven't tested the coupling's effect on the formation energy against measurement, and it can differ much between functionals and between programs.", "The hull is built from a list of measured and predicted phases of these elements, in the same method. Most of those were relaxed by a learned potential and then loosely by DFT, which in a few left the potential's cell as it was.", "In our tests the cohesive energies of 22 transition metals missed by 0.4 eV per atom on average, and a compound carries its elements' errors in proportion.", "In our tests the cohesive energies of Th to Cm missed by up to 1 eV per atom.", "The density takes Pu's mass number as 244.", "The states at the Fermi level are averaged over about 0.1 eV.", "A label such as Na1 counts that element's sites, in the structure's order.", "Our list of phases has no other structure of this formula, so none was compared.", "A partly filled 5f shell has several states in r²SCAN, and a calculation can end in one that is up to 0.1 eV per atom above the lowest, with another gap and another ranking of the magnetic orders.", "The moments on plutonium are the spins alone, without the orbital moment, which opposes the spin and is usually as large or larger. The real moments on plutonium, and their order, may be quite different, or they may vanish. With five 5f electrons plutonium's real moment is about 1 μB at most, and with six it is zero, so a larger spin here doesn't mean a larger real moment.", "Plutonium has no stable isotope, so this crystal is radioactive.", "Without a U, r²SCAN can turn an insulating sulfide or selenide with moments into a metal, as r²SCAN did GaV₄S₈ in our tests, though most such metals had no gap in HSE06 either.", "r²SCAN can give a metal moments that are too large, or that the real one lacks, and can choose the wrong order."], "caution": "Some of these results are doubtful; see the notes after them.", "structure": {"cell": {"a": 6.899, "b": 4.03, "c": 7.265, "beta": 108.56}, "sites": [["Na", "1a", 0, 0, 0], ["Na", "1e", 0.5, 0.5, 0], ["Cr", "1f", 0, 0.5, 0.5], ["Pu", "1g", 0.5, 0, 0.5], ["Se", "2m", 0.2128, 0, 0.71], ["Se", "2n", 0.2332, 0.5, 0.2712]], "relaxed_in": "r²SCAN", "before_relaxation": {"source": "a calculated one from the Alexandria database", "space_group": "P2/m", "cell": {"a": 6.815, "b": 4.029, "c": 7.361, "beta": 108.49}, "sites": [["Na", "1a", 0, 0, 0], ["Na", "1e", 0.5, 0.5, 0], ["Cr", "1f", 0, 0.5, 0.5], ["Pu", "1g", 0.5, 0, 0.5], ["Se", "2m", 0.2149, 0, 0.7094], ["Se", "2n", 0.238, 0.5, 0.2746]]}}, "values": {"formation_energy_eV_per_atom": -1.386, "energy_above_hull_meV_per_atom": 66, "cohesive_energy_eV_per_atom": 3.76, "band_gap_eV": 0.0, "states_at_fermi_level_per_eV_per_atom": 0.12, "unenhanced_sommerfeld_coefficient_mJ_per_K2_per_mol_of_atoms": 0.27, "density_g_per_cm3": 5.7, "volume_Å3_per_atom": 23.94, "magnetic_order": "ferromagnetic", "kind_of_order_is_decided_in_this_method": false, "net_moment_μB_per_formula_unit": 8.0, "formation_energy_with_spin_orbit_eV_per_atom": -1.379, "band_gap_with_spin_orbit_eV": 0.0, "states_at_fermi_level_with_spin_orbit_per_eV_per_atom": 0.16, "dimensions_of_bonding": 3, "is_polar": false, "nearest_neighbours_Å": {"Cr–Se": 2.66, "Pu–Se": 2.86, "Na–Se": 2.92}, "neighbours": {"Na1": "6 Se (4 at 2.92 and 2 at 2.93 Å) [NaSe₆ octahedron, angles 79 to 101°]", "Na2": "6 Se (2 at 3.10 and 4 at 3.13 Å) [NaSe₆ octahedron, angles 80 to 100°]", "Cr": "6 Se (2 at 2.66 and 4 at 2.67 Å) [CrSe₆ octahedron, angles 82 to 98°]", "Pu": "6 Se (2 at 2.86 and 4 at 2.87 Å) [PuSe₆ octahedron, angles 83 to 97°]", "Se1": "2 Cr at 2.67 Å, 1 Pu at 2.86 Å and 3 Na (1 at 2.93 and 2 at 3.13 Å)", "Se2": "1 Cr at 2.66 Å, 2 Pu at 2.87 Å and 3 Na (2 at 2.92 and 1 at 3.10 Å)"}, "shortest_distances_of_other_pairs_Å": {"Na–Na": 4.0, "Cr–Pu": 4.0}, "lowest_mixture_of_other_formulas": [{"formula": "NaCrSe2", "space_group": "R-3m", "share_of_atoms": 0.5, "formation_energy_eV_per_atom": -1.105, "structure_is_from": "the Materials Project"}, {"formula": "NaPuSe2", "space_group": "R-3m", "share_of_atoms": 0.5, "formation_energy_eV_per_atom": -1.799, "structure_is_by_analogy": true}], "energy_above_that_mixture_meV_per_atom": 66}, "notes_on_the_results": {"notes": ["Through its 6 Se, Na1 shares edges with 6 Na, 4 Cr and 2 Pu, and corners with 6 Pu. Through its 6 Se, Na2 shares edges with 6 Na, 2 Cr and 4 Pu, and corners with 6 Cr. Through its 6 Se, Cr shares edges with 6 Na, 2 Cr and 4 Pu, and corners with 6 Na. Through its 6 Se, Pu shares edges with 6 Na, 4 Cr and 2 Pu, and corners with 6 Na.", "The formation energy is relative to bcc Na, antiferromagnetic bcc Cr, distorted δ-Pu (not its usual form, antiferromagnetic in r²SCAN, unlike the real metal) and trigonal Se.", "The magnetic order is undecided, since the lowest states are too close to rank with confidence.", "It has no gap, as the valence and conduction bands overlap, by at least 0.23 eV. r²SCAN puts the filled 5f levels of plutonium too high and the empty ones too low, which can close a gap, and then makes its magnetic order unreliable.", "With spin–orbit coupling it has no gap, as the valence and conduction bands, of both spins together, overlap by at least 0.23 eV. Without it there is none, as they overlap by at least 0.23 eV. The two overlaps come from different k-points, so a change in them needn't all be the coupling's."]}, "run_times": {"relaxation_and_ground_state": ["The learned potential PET-OMat, first guess at the structure, which DFT may not use (8 atoms): 12 s on 4 vCPUs (AMD EPYC).", "r²SCAN single point (8 atoms, 54 k-points, spin-polarised): 56 s on 4 vCPUs (Intel Xeon).", "r²SCAN single point, 20 runs (spin-polarised): from 33 s (8 atoms, 240 k-points, light settings) to 7.0 min (32 atoms, 84 k-points, light settings) on 16 vCPUs (Intel Xeon), summing to 40 min.", "r²SCAN relaxation (8 atoms, 200 k-points, spin-polarised, 6 steps): 2.7 min on 16 vCPUs (Intel Xeon).", "r²SCAN single point with band energies, 3 runs (8 atoms, 480 k-points, spin-polarised): from 74 s (bands at 42 k-points) to 2.4 min (bands at 333 k-points) on 16 vCPUs (Intel Xeon), summing to 5.2 min.", "r²SCAN single point with density of states (8 atoms, 96 k-points, 768-point k-mesh for the density of states, spin-polarised): 49 s on 16 vCPUs (Intel Xeon).", "r²SCAN+SOC single point with density of states (8 atoms, 96 k-points, 768-point k-mesh for the density of states): 4.9 min on 16 vCPUs (Intel Xeon).", "r²SCAN+SOC single point with band energies (8 atoms, 96 k-points, bands at 16 k-points): 2.7 min on 16 vCPUs (Intel Xeon).", "Together these used 15 vCPU-hours."]}}